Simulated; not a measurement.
{"step": "EtCpH* → (EtCp)* + H*", "abbreviations": {"EtCpH": "1-ethylcyclopentadiene, C7H10", "EtCp": "ethylcyclopentadienyl, C7H9"}, "face": "IrAl(110)", "about": "Part of a network of reactions for the thermal atomic layer deposition of IrAl on itself. The slab was cut from the crystal at rev-vdW-DF2's lattice (a = 3.006 Å), and is 6.5 Å thick, with its lowest 50% of atoms held and Al and Ir outermost. In rev-vdW-DF2 it had the lowest surface energy, by only 1 to 3%, of 8 endings of 5 low-index faces that aren't polar, each in its smallest cell, at chemical potentials midway between those of the film's equilibria with its two neighbouring solids. In rev-vdW-DF2's tests of this slab with Cl, CO and an adatom, a finer k-mesh than the energies' moved an energy of adsorption by up to 0.04 eV (2.2%), a wider cell (where the site was the same) by 0.02 eV (1.0%), and more held layers by 0.08 eV (4.1%), where the percentages are of those energies' mean size.", "method": "Plane-wave PAW DFT in our DFT code. rev-vdW-DF2 made the structures and vibrations, from starts that learned potentials proposed, and r²SCAN+rVV10, optB88-vdW and RPBE are single points on those structures. optB88-vdW is close kin to rev-vdW-DF2, so their agreement shows little, and RPBE has no dispersion, so it binds large fragments too weakly. A star marks what is adsorbed. Each fragment is alone in its cell on a clean face, where a film that grows is crowded and rough. Energies are electronic, with no zero-point energy unless they say so. The slab is Al32Ir32, with its lowest 32 atoms held, in a cell of 1.02 nm² by 25 Å, with a dipole correction. Its k-mesh is 2×2 shifted for structures and 3×3 for energies, which are extrapolated from a Gaussian smearing of 0.2 eV. Each energy had a search for lower electronic states. rev-vdW-DF2's also tested for a magnet, and the other methods have spin only where it found one. Wavenumbers are with the slab held still, so by the reduced mass the stretch of a bond to one of its atoms is too low, by up to about half where that atom is much the lighter. Reactants and products are each at their lowest found, and apart, from runs that aren't among those timed here. Free molecules and solids were relaxed in rev-vdW-DF2 too, in cells and meshes of their own, and each method has one cutoff for them and the slab. Atoms count as bonded within 1.22 times the sum of their covalent radii plus 0.1 Å, and hollows of different stacking aren't told apart.", "search": "The learned potential PET-MAD began 18 scans and 40 guesses with the bonds half made, and refined the lowest, which it also tried at 24 other places. Another learned potential climbed from 32 copies of the lowest tops. DFT tried 4 of the lowest paths, and a lower one may exist. Moves between sites and conformers are taken to be faster than the step. One calculator jumped between all these structures, which is the likely cause of any warning on its trajectory's energy.", "known_errors": ["Against 15 barriers of small molecules on Ru, Rh, Ir and NiAl, derived from measurements (three are those of functionals that match molecular beams, one of them RPBE), the mean absolute error was 0.41 eV (46% of the mean size) in rev-vdW-DF2, 0.50 (55%) in r²SCAN+rVV10, 0.35 (39%) in optB88-vdW and 0.16 (18%) in RPBE. On average rev-vdW-DF2 put the 7 from the gas 0.56 eV (77%) too low, the 5 splittings on the surface 0.29 eV (31%) too low and the 3 recombinations 0.28 eV (22%) too high. In rev-vdW-DF2, 29 differences between them of over 0.2 eV (0.87 on average) were 58% off, and 86% had the right sign. So rev-vdW-DF2 missed our pass mark (0.2 eV and 25%, with differences under 50% off and 85% right in sign). RPBE met it. Trends between faces are barely tested. No measured case had a halogen, a precursor or a large ligand, or was on Mo or a silicide.", "A random 162 steps were searched again on PET-MAD alone, about three times as hard and from another seed. In rev-vdW-DF2 its top was over 0.1 eV lower (about 14% of a typical barrier) in 24, and that much higher in 11. Only 10 of the lower ones were converged saddles that lead to the products, and those were at most 0.5 eV lower.", "As a test of the program alone, VASP made r²SCAN+rVV10 single points on the same structures for 1099 steps of smaller fragments without spin. Its barriers differed from our DFT code's by a mean 0.004 eV (0.6% of their mean size), and by at most 0.03."], "outcome": "The top is a saddle that was converged on DFT's forces, with a negative curvature along its mode. DFT relaxations from its two sides gave the structures before and after it. Those could stop at 0.05 eV/Å, so either may be a shelf and no true minimum.", "top_above_the_reactants_eV": {"rev-vdW-DF2": 1.01, "r²SCAN+rVV10": 1.05, "optB88-vdW": 1.07, "RPBE": 1.11, "range": "0.10 eV, 9% of their mean size (0.06 eV without RPBE)"}, "top_above_the_free_molecule_eV": {"rev-vdW-DF2": -1.08, "r²SCAN+rVV10": -1.4, "optB88-vdW": -0.83, "RPBE": 0.52, "range": "1.92 eV, 201% of their mean size (0.57 eV without RPBE)", "signs": "differ, but only by RPBE's"}, "reaction_energy_eV": {"rev-vdW-DF2": 0.01, "r²SCAN+rVV10": 0.07, "optB88-vdW": -0.03, "RPBE": 0.05, "range": "0.10 eV, of values near zero (0.10 eV without RPBE)", "signs": "too near zero to tell"}, "rates": {"about": "By transition-state theory, at kT/h over the highest in free energy of the top and the two sides, with no tunnelling, diffusion or count of equivalent paths. Where two fragments meet, a constant is per site, and is to be multiplied by both coverages. The adsorbate's atoms vibrate harmonically on a rigid slab, with imaginary modes and those under 50 cm⁻¹ raised to that, which understates the entropy of what is loosely bound.", "°C": [200, 300, 400], "forward": {"rev-vdW-DF2_zero_point_change_to_the_top_eV": -0.18, "rev-vdW-DF2_prefactor_over_the_top_at_300_°C_per_s": "7.3e+12", "log10_rate_constant_per_s": {"rev-vdW-DF2": [4.0, 5.6, 6.7], "r²SCAN+rVV10": [3.6, 5.3, 6.5], "optB88-vdW": [3.4, 5.1, 6.3], "RPBE": [2.9, 4.7, 6.0], "range": [1.1, 0.9, 0.7], "range_without_RPBE": [0.6, 0.5, 0.4]}}, "backward": {"rev-vdW-DF2_zero_point_change_to_the_top_eV": -0.02, "rev-vdW-DF2_prefactor_over_the_top_at_300_°C_per_s": "9.1e+11", "log10_rate_constant_per_s": {"rev-vdW-DF2": [1.5, 3.3, 4.6], "r²SCAN+rVV10": [1.7, 3.5, 4.7], "optB88-vdW": [0.4, 2.4, 3.8], "RPBE": [0.8, 2.8, 4.1], "range": [1.3, 1.1, 0.9], "range_without_RPBE": [1.3, 1.1, 0.9]}}, "from_the_gas": {"about": "Of an ideal gas that is trapped at every collision, and then either leaves or takes this step, on 15 sites a nm².", "collisions_per_site_and_s_at_10_Pa": [8300.0, 7600.0, 7000.0], "log10_chance_per_collision": {"rev-vdW-DF2": [0.0, 0.0, 0.0], "r²SCAN+rVV10": [0.0, 0.0, 0.0], "optB88-vdW": [0.0, 0.0, 0.0], "RPBE": [-10.6, -9.7, -9.1], "range": [10.6, 9.7, 9.1], "range_without_RPBE": [0.0, 0.0, 0.0]}}}, "in_rev-vdW-DF2": {"apart": {"EtCpH*": "C to 1 Ir (×4)", "(EtCp)*": "C to 1 Ir (×3)", "H*": "H to 1 Ir"}, "along_the_path": {"before": {"eV_against_the_top_on_the_structures_mesh": -1.0, "parting_C15–H16_Å": 1.11, "bonded": "C to 1 Ir (×4)"}, "top": {"eV_against_the_top_on_the_structures_mesh": 0.0, "parting_C15–H16_Å": 1.58, "bonded": "C to 1 Ir (×3); C to 1 Al and 1 Ir; C to 1 Al; H to 1 Al"}, "after": {"eV_against_the_top_on_the_structures_mesh": -0.95, "parting_C15–H16_Å": 2.87, "bonded": "C to 1 Ir (×4); C to 1 Al; H to 1 Ir"}}, "at_the_top": {"bonds_to_the_slab_Å": {"C8–Ir(s)": [2.27], "C9–Ir(s)": [2.22], "C11–Ir(s)": [2.19], "C13–Ir(s)": [2.29], "C13–Al(s)": [2.54], "C15–Al(s)": [2.28], "H16–Al(s)": [1.81]}, "own_bonds_Å": {"C1–C5": 1.53, "C5–C8": 1.52, "C8–C9": 1.45, "C9–C11": 1.5, "C11–C13": 1.45, "C8–C15": 1.5, "C13–C15": 1.51}, "bader_charge_e": -0.67, "bader_charges_e": {"C1": 0.03, "C5": 0.05, "C8": -0.09, "C9": -0.14, "C11": -0.12, "C13": -0.17, "C15": -0.26}, "work_function_eV": {"clean": 5.22, "with_it": 4.17}, "d_band_centre_of_the_bonded_atoms_when_clean_eV": -1.69, "largest_move_of_a_slab_atom_Å": 0.18, "wavenumbers_cm-1": "1285i 62 92 131 146 178 199 220 300 348 405 455 583 588 626 734 772 813 841 847 867 890 932 938 950 954 1015 1025 1032 1112 1178 1210 1244 1267 1298 1308 1351 1359 1416 1420 1444 1449 2890 2940 2951 3005 3010 3014 3047 3064 3082", "structure_Å": "C1 0.00 0.00 4.33; H2 -1.04 -0.16 4.66; H3 0.58 -0.89 4.62; H4 0.40 0.86 4.88; C5 0.09 0.24 2.82; H6 1.14 0.45 2.53; H7 -0.48 1.16 2.57; C8 -0.44 -0.94 2.03; C9 0.30 -2.18 1.94; H10 1.27 -2.30 2.43; C11 -0.68 -3.32 1.94; H12 -0.46 -4.23 2.51; C13 -2.01 -2.74 1.92; H14 -2.86 -3.26 2.38; C15 -1.90 -1.24 2.10; H16 -2.55 -0.10 1.23; H17 -2.47 -0.86 2.95; Ir(s) 0.29 -1.30 -0.09; Ir(s) -1.43 -3.67 -0.08; Al(s) -2.42 -1.30 -0.12"}}, "notes": ["No barrier was sought between the gas and its adsorbed state."], "run_times": ["a search for a fragment's poses with the learned potential PET-MAD (81 atoms): 248 s on 16 vCPUs (AMD EPYC).", "a search for a step's saddles with the learned potential PET-MAD (81 atoms): 639 s on 16 vCPUs (AMD EPYC).", "rev-vdW-DF2 search for a saddle and its ends in our DFT code, with the learned potential PET-MAD choosing the steps, 2 runs (81 atoms): 219 to 407 s each on 16 vCPUs (AMD EPYC).", "rev-vdW-DF2 relaxation of a slab in our DFT code (64 atoms): 18 s on 16 vCPUs (AMD EPYC).", "rev-vdW-DF2 single point on a slab in our DFT code, with a search for lower electronic states, 3 runs (64 to 81 atoms): 13 to 222 s each on 16 vCPUs (AMD EPYC).", "r²SCAN+rVV10 single point on a slab in our DFT code, with a search for lower electronic states, 2 runs (64 to 81 atoms): 79 to 113 s each on 16 vCPUs (AMD EPYC).", "optB88-vdW single point on a slab in our DFT code, with a search for lower electronic states, 2 runs (64 to 81 atoms): 30 to 42 s each on 16 vCPUs (AMD EPYC).", "RPBE single point on a slab in our DFT code, with a search for lower electronic states, 2 runs (64 to 81 atoms): 19 to 25 s each on 16 vCPUs (AMD EPYC).", "searches for saddles and their ends with a learned potential, and not DFT (81 atoms): 19 s on one shared H100.", "rev-vdW-DF2 force constants of an adsorbate by finite differences in our DFT code, 3 runs (81 atoms): 421 to 476 s each on 16 vCPUs (AMD EPYC)."]}